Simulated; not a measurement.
{"formula": "MgZr5", "space_group": "P4/mmm", "property": "orbital make-up of the electronic states", "method": {"name": "r²SCAN, with Löwdin's projections of the states", "program": "our DFT code", "known_error": "In our tests on 61 crystals, our DFT code and VASP agreed within 0.05 eV on a centre and 1 point on a share nine times in ten, but another choice of orbitals often changes a share by 10 to 60% of itself, and typically moves a centre by 0.1 eV, or by 0.3 for an early metal's d and 0.7 for a metal's p."}, "notes": ["Our DFT code projects the states on free atoms' orbitals, made orthogonal by Löwdin's method, and our own script averages over energy, so counts and shares are approximate.", "A shell's centre is the mean energy of the middle 80% of its filled states, over all its element's atoms, and its marks are the means around their 10% and 90% points. Its count includes its share of the bonds, so a formally empty shell has one too.", "Energies are from the Fermi level, and states are counted down to −17 eV. A shell may have gaps between its marks, so its centre is a mean and needn't be a level. Weight in a distant band can pull a mark far out, and the centre too.", "Densities of states are of both spins, and are converged to about 5%, except beside narrow peaks and in dips. Those at the Fermi level are averaged over about 0.1 eV, so beside a steep edge they take in its tail.", "The rest of the states lies in shells that aren't named, such as most elements' outer s, or in no orbital, as between the atoms. Most metals' empty p shells aren't projected on, so their neighbours' counts and shares take in part of that weight."], "structure": {"cell": {"a": 3.169, "c": 13.856}, "sites": [["Mg", "1a", 0, 0, 0], ["Zr", "1d", 0.5, 0.5, 0.5], ["Zr", "2g", 0, 0, 0.3349], ["Zr", "2h", 0.5, 0.5, 0.1723]], "relaxed_in": "r²SCAN", "starting_structure": "a calculated one from the Alexandria database"}, "values": {"filled_shells": {"Zr 4d": {"electrons_per_atom": 3.2, "centre_eV": -1.4, "lower_mark_eV": -2.7, "upper_mark_eV": -0.3}}, "states_at_the_fermi_level_per_eV_per_atom": 1.18, "mean_states_per_eV_per_atom_in_ranges_from_the_fermi_level": {"−1.5 to 0 eV": 1.11, "−0.3 to 0 eV": 1.11, "0 to 0.3 eV": 1.0, "0 to 1.5 eV": 1.22}, "shares_at_the_fermi_level_percent": {"Zr 4d": 81, "the rest": 19}, "states_at_the_fermi_level_per_eV_per_atom_of_its_element": {"Zr 4d": 1.15}}, "ground_state": {"method": "r²SCAN", "program": "our DFT code", "energy_above_hull_meV_per_atom": 49, "magnetic_order": "none"}, "notes_on_the_results": {"notes": ["Within 1.5 eV of the Fermi level the density of states, per eV and atom and averaged over about 0.1 eV, is highest (1.44) at +1.30 eV. Within 1.5 eV of the Fermi level it is lowest (0.91) at −1.15 eV."]}, "run_times": {"this_property": ["Our DFT code, r²SCAN single point with density of states (6 atoms, 363 k-points, 2,205-point k-mesh for the density of states): 31 s on 4 vCPUs (AMD EPYC)."]}}